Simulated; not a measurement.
{"formula": "NaIn3Cl4", "space_group": "Pmn2_1", "property": "electric field gradients and quadrupole couplings", "method": {"name": "r²SCAN+rVV10", "program": "dft", "known_error": "In our tests on 74 crystals, 83 quadrupole couplings of various elements lay typically 10% from the measured ones, and within 25% four times in five, though small ones can be far off."}, "notes": ["The gradients are for atoms at rest. Vzz is the tensor's principal value of largest size. A coupling is the size of eQVzz/h, for the isotope's tabulated quadrupole moment Q (Stone, IAEA, INDC(NDS)-0833, 2021). A site's number counts its element's sites in the structure's order.", "Spin–orbit coupling is left out, which can move the gradients at and beside In. In our tests it moved some heavy elements' by next to nothing, and Bi's in Bi₂Se₃ by over half.", "The remaining notes are on the crystal's structure and ground state.", "The gap of a halide in r²SCAN+rVV10 is typically 25 to 35% too narrow, by our tests."], "caution": "The crystal's structure or ground state is in some doubt; see the notes after the results.", "values": {"sites": {"Na": {"Vzz_1e21_V_per_m2": 1.11, "asymmetry": 0.01, "isotope": "23Na", "quadrupole_coupling_size_MHz": 2.79, "highest_NQR_line_MHz": 1.39}, "In1": {"Vzz_1e21_V_per_m2": -10.6, "asymmetry": 0.22, "isotope": "115In", "quadrupole_coupling_size_MHz": 199, "highest_NQR_line_MHz": 33.0}, "In2": {"Vzz_1e21_V_per_m2": -7.46, "asymmetry": 0.36, "isotope": "115In", "quadrupole_coupling_size_MHz": 139, "highest_NQR_line_MHz": 23.0}, "Cl1": {"Vzz_1e21_V_per_m2": 8.54, "asymmetry": 0.5, "Vzz_axis": "along a (towards a neighbouring In)", "isotope": "35Cl", "quadrupole_coupling_size_MHz": 16.9, "highest_NQR_line_MHz": 8.77}, "Cl2": {"Vzz_1e21_V_per_m2": 5.45, "asymmetry": 0.06, "Vzz_axis": "towards a neighbouring In", "isotope": "35Cl", "quadrupole_coupling_size_MHz": 10.8, "highest_NQR_line_MHz": 5.39}, "Cl3": {"Vzz_1e21_V_per_m2": -3.8, "asymmetry": 0.43, "Vzz_axis": "at 14° to its shortest bond (to Na)", "isotope": "35Cl", "quadrupole_coupling_size_MHz": 7.51, "highest_NQR_line_MHz": 3.87}}}, "structure": {"cell": {"a": 8.767, "b": 8.903, "c": 6.257}, "sites": [["Na", "2a", 0, 0.2244, 0], ["In", "2a", 0, 0.8788, 0.6114], ["In", "4b", 0.19, 0.6726, 1.0129], ["Cl", "2a", 0, 0.2687, 0.5509], ["Cl", "2a", 0, 0.9589, 0.197], ["Cl", "4b", 0.2206, 0.6505, 0.4729]], "relaxed_in": "r²SCAN+rVV10", "starting_structure": "a calculated one from the Alexandria database"}, "ground_state": {"method": "r²SCAN+rVV10", "program": "dft", "energy_above_hull_meV_per_atom": 107, "magnetic_order": "none"}, "notes_on_the_results": {"notes": ["By Löwdin's projections, Cl1's p orbital along the axis of Vzz holds 1.70 electrons, and the two across it 1.90 each on average; Cl2's p orbital along the axis of Vzz holds 1.77 electrons, and the two across it 1.88 each on average; Cl3's p orbital along the axis of Vzz holds 1.90 electrons, and the two across it 1.79 each on average. These counts move charge from anions to cations, so they compare only between sites with like neighbours, and to about 0.03 electron. In our tests such counts followed large changes of a gradient, but not always those of about 10%.", "The remaining notes are on the crystal's structure and ground state.", "The crystal's relaxation moved far from the starting structure."]}, "run_times": {"this_property": ["r²SCAN+rVV10 single point with electric field gradients (16 atoms, 72 k-points): 42 s on 4 vCPUs (Intel Xeon).", "r²SCAN+rVV10 single point (16 atoms, 72 k-points): 77 s on 4 vCPUs (Intel Xeon).", "Together these used 7.9 vCPU-minutes."]}}